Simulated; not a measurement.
{"formula": "TiS", "space_group": "I4_1md", "property": "orbital make-up of the electronic states", "method": {"name": "r²SCAN, with Löwdin's projections of the states", "program": "our DFT code", "known_error": "In our tests on 61 crystals, our DFT code and VASP agreed within 0.05 eV on a centre and 1 point on a share nine times in ten, but another choice of orbitals often changes a share by 10 to 60% of itself, and typically moves a centre by 0.1 eV, or by 0.3 for an early metal's d and 0.7 for a metal's p."}, "notes": ["Our DFT code projects the states on free atoms' orbitals, made orthogonal by Löwdin's method, and our own script averages over energy, so counts and shares are approximate.", "A shell's centre is the mean energy of the middle 80% of its filled states, over all its element's atoms, and its marks are the means around their 10% and 90% points. Its count includes its share of the bonds, so a formally empty shell has one too.", "Energies are from the Fermi level, and states are counted down to −17 eV. A shell may have gaps between its marks, so its centre is a mean and needn't be a level. Weight in a distant band can pull a mark far out, and the centre too.", "Densities of states are of both spins, and are converged to about 5%, except beside narrow peaks and in dips. Those at the Fermi level are averaged over about 0.1 eV, so beside a steep edge they take in its tail.", "The rest of the states lies in shells that aren't named, such as most elements' outer s, or in no orbital, as between the atoms. Most metals' empty p shells aren't projected on, so their neighbours' counts and shares take in part of that weight."], "caution": "The crystal's structure or ground state is in some doubt; see the notes after the results.", "structure": {"cell": {"a": 3.23, "c": 11.348}, "sites": [["Ti", "4a", 0, 0, 0], ["S", "4a", 0, 0, 0.416]], "relaxed_in": "r²SCAN", "starting_structure": "a calculated one from the Alexandria database"}, "values": {"filled_shells": {"Ti 3d": {"electrons_per_atom": 3.0, "centre_eV": -2.66, "lower_mark_eV": -8.1, "upper_mark_eV": -0.6}, "S 3p": {"electrons_per_atom": 4.6, "centre_eV": -5.42, "lower_mark_eV": -7.3, "upper_mark_eV": -3.7}}, "states_at_the_fermi_level_per_eV_per_atom": 0.051, "mean_states_per_eV_per_atom_in_ranges_from_the_fermi_level": {"−1.5 to 0 eV": 0.62, "−0.3 to 0 eV": 0.05, "0 to 0.3 eV": 0.36, "0 to 1.5 eV": 0.77}, "shares_at_the_fermi_level_percent": {"Ti 3d": 93, "S 3p": 3, "the rest": 4}, "states_at_the_fermi_level_per_eV_per_atom_of_its_element": {"Ti 3d": 0.095, "S 3p": 0.003}}, "ground_state": {"method": "r²SCAN", "program": "our DFT code", "energy_above_hull_meV_per_atom": 9, "magnetic_order": "none"}, "notes_on_the_results": {"notes": ["Within 1.5 eV of the Fermi level the density of states, per eV and atom and averaged over about 0.1 eV, is highest (1.49) at −0.70 eV. It stays above half of that from −1.03 to −0.58 eV. Within 1.5 eV of the Fermi level it is lowest (0.033) at −0.05 eV.", "The remaining notes are on the crystal's structure and ground state.", "The crystal lies 9 meV per atom above another structure of this formula, one from the Materials Project in space group P-6m2.", "The ground state's bands, in r²SCAN, touch or overlap only slightly, and that functional can close a real gap."]}, "run_times": {"this_property": ["Our DFT code, r²SCAN single point with density of states (4 atoms, 11×11×11 k-mesh, 21×21×21 k-mesh for the density of states): 29 s on 4 vCPUs (AMD EPYC)."]}}